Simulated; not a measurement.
{"formula": "CaAu2Si", "space_group": "Cmcm", "property": "Mössbauer parameters", "of": {"nucleus": "197Au"}, "method": {"name": "r²SCAN", "program": "dft", "known_error": "Those of linear gold(I) were 11 to 38% too small, and those of square-planar gold(III) up to 1.9 mm/s off, most of all where the measured one is near zero."}, "notes": ["Spin–orbit coupling is left out, which can move the gradients at and beside Au. In our tests it moved some heavy elements' by next to nothing, and Bi's in Bi₂Se₃ by over half.", "The line was fitted to shifts from −1.47 to +2.45 mm/s, so one outside that range may be further off."], "caution": "The crystal's structure or ground state is in some doubt; see the notes after the results.", "values": {"sites": {"Au": {"isomer_shift_mm_per_s": null, "quadrupole_splitting_mm_per_s": -1.82, "Vzz_1e21_V_per_m2": -17.2, "asymmetry": 0.09, "Vzz_axis": "along c"}}}, "structure": {"cell": {"a": 4.194, "b": 10.375, "c": 7.105}, "sites": [["Ca", "4c", 0, 0.0541, 0.25], ["Au", "8f", 0, 0.356, 0.051], ["Si", "4c", 0, 0.7681, 0.25]], "relaxed_in": "r²SCAN", "starting_structure": "a calculated one from the Alexandria database"}, "ground_state": {"method": "r²SCAN", "program": "dft", "energy_above_hull_meV_per_atom": 52, "magnetic_order": "none"}, "notes_on_the_results": {"notes": ["The parameters are for atoms at rest. Velocities are for the γ ray of 77.3 keV. The splitting has the sign of eQVzz, for the ground level's tabulated quadrupole moment Q of +547 mb (Stone, IAEA, INDC(NDS)-0833, 2021).", "At Au the isomer shift comes out as +3.28 mm/s.", "By Löwdin's projections in the DFT code, Au's d orbitals hold 9.61 electrons, and dxy + dx²−y² − (dxz + dyz)/2 − dz² is +0.08, with z along the axis of Vzz. These counts move charge from anions to cations, so they compare only between sites with like neighbours, and to about 0.03 electron. A positive imbalance makes Vzz more positive, but uneven p orbitals, which aren't counted, often outweigh it.", "The isomer shift is against a source in Pt, from the density at the nucleus by a straight line that is fitted to the measured shifts of 12 sites. It misses those by nearly a fifth of their range, so the shift isn't given as a value.", "The remaining notes are on the crystal's structure and ground state.", "Another structure of this formula, one from Alexandria in space group Cmcm too but with its atoms arranged differently, lies 13 meV per atom below the crystal."]}, "run_times": {"this_property": ["r²SCAN single point with electric field gradients (8 atoms, 2,700 k-points): 2.5 min on 4 vCPUs (Intel Xeon).", "r²SCAN single point with electric field gradients on a coarser k-mesh as a check (8 atoms, 1,344 k-points): 2.1 min on 4 vCPUs (Intel Xeon).", "r²SCAN single point (8 atoms, 576 k-points): 43 s on 4 vCPUs (Intel Xeon).", "Together these used 21 vCPU-minutes."]}}